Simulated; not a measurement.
{"formula": "NiTiO3", "space_group": "R3c", "property": "magnetic ground state among collinear orders", "method": {"name": "r²SCAN+U (U = 2.4 eV on Ni and 1.4 eV on Ti)", "program": "dft", "known_error": "On oxides and halides with a U in our tests, it told rightly whether a magnet has a net moment or is an antiferromagnet in 158 of 184, missed measured ordered moments by 0.3 μB on average, and gave an order to 10 of 11 that really have none. Its competing phases and elements may have used one too. Put on one zero, their energies agreed within 0.13 meV per atom in nine of ten, but about one magnetic run in fifty ended in another state."}, "notes": ["The moments are spins alone, and a site's is that within a sphere whose radius is about 0.4 of its atom's shortest bond.", "In our tests on oxides of divalent Mn or Ni, the gap in r²SCAN with a U was mostly too narrow, by up to 1.8 eV."], "caution": "Some of these results are doubtful; see the notes after them.", "values": {"magnetic_order": "antiferromagnetic", "kind_of_order_is_decided_in_this_method": true, "net_moment_μB_per_formula_unit": 0.0, "site_moments_μB": {"Ni": [1.67, -1.67]}, "list_of_orders": [{"order": "the ground state's order (spins opposed in all of the Ni–Ni pairs at 3.71 Å and none at 5.03 Å)", "energy_meV_per_magnetic_atom": -7.1}, {"order": "spins opposed in 2/3 of the Ni–Ni pairs at 3.71 Å and 2/3 at 5.03 Å", "energy_meV_per_magnetic_atom": -4.6}, {"order": "spins opposed in half of the Ni–Ni pairs at 3.71 Å and none at 5.03 Å", "energy_meV_per_magnetic_atom": -4.6}, {"order": "spins opposed in half of the Ni–Ni pairs at 3.71 Å and 2/3 at 5.03 Å", "energy_meV_per_magnetic_atom": -3.5}, {"order": "parallel spins", "energy_meV_per_magnetic_atom": 0}]}, "measured": ["Measured on TiNiO3 (R-3): saturation moment per atom 0.446 μB (in a saturating field, 1.5 K, pulsed-field magnetisation)."], "structure": {"cell": {"a": 5.035, "c": 13.815}, "sites": [["Ni", "6a", 0, 0, 0], ["Ti", "6a", 0, 0, 0.2076], ["O", "18b", 0.0374, 0.3465, 0.2683]], "relaxed_in": "r²SCAN+U (U = 2.4 eV on Ni and 1.4 eV on Ti)", "starting_structure": "a calculated one from the Alexandria database"}, "ground_state": {"method": "r²SCAN+U", "program": "dft", "energy_above_hull_meV_per_atom": 10}, "notes_on_the_results": {"notes": ["By their coarse meshes of k-points, the list's energies can be several meV off.", "The crystal lies 10 meV per atom above another structure of this formula, a measured one (COD 9007389) in space group R-3.", "Spins are opposed in all of the Ni–Ni pairs at 3.71 Å and in none at 5.03 Å. The spins form alternating (001) layers, 2.3 Å apart.", "This is the lowest state found from seven collinear starts. The list's distances and energies, per Ni, are from rougher runs with fewer k-points, on the structure relaxed from parallel spins. With the full k-points, and relaxed only where that promised a gain, this state lies 7.1 meV per Ni below parallel spins. Relaxing this order promised next to no gain, so its structure is the one to which the parallel start relaxed. The list leaves out further states, from −3.2 up."]}}